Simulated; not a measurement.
{"series": "Exchange of hydroxide, oxide or water for HF, to give M(V) with 4 × fluoride, at a net charge of −1", "what_changes": "the element M", "about": "These values are gathered from the members' own records, and the series may have further members that aren't given here. A pair of members is compared in the methods that have both. The methods disagree on it if two put it in opposite orders, each by more than any stated margin, and it's otherwise too close to tell if one is within that margin. Signs are counted likewise. A percentage is null where the mean size is within the margin. Agreement between methods doesn't show that they're right.", "quantities": [{"quantity": "log₁₀ K of exchange, with no outer waters", "methods_and_checks": ["Single points in def2-TZVPD and SMD water, with any CCSD(T) in a local approximation (DLPNO) and near its basis limit, on B3LYP-D4's structures and vibrations of the lowest forms that a learned potential proposed, at 25 °C. Each species' form was chosen by ωB97M-V, allowing for outer waters, and so needn't be its lowest without them, or in another method. We found too few measured constants of this sort to check it. As a rough guide, this is the check of our binding constants. Against 553 binding constants that were measured, or follow from measured constants, ωB97M-V's values with no outer waters were 9.3 powers of ten off on average (185% of their mean size), with a mean error of +9.3.", {"for": ["V", "Nb", "Ta"], "about": "The local approximation can err more for a metal's oxo ions than for other species. On seven such reactions it was within 0.04 eV of canonical CCSD(T) for four, and off by 1.0, 2.2 and 2.3 powers of ten for the rest, the last being for HMnO₄'s pKa with no outer waters, which it puts at −2.0 against the canonical −4.3 (about 50% off)."}], "members": [{"member": "V", "note": "[VOF₃(OH)(H₂O)]⁻ + HF ⇌ [VOF₄(H₂O)]⁻ + H₂O.", "ωB97M-V": 7.0, "PBE0-D3(BJ)": 6.7, "r²SCAN-D4": 7.3, "LC-ωPBE-D3(BJ)": 7.6, "CCSD(T)": 6.3}, {"member": "Nb", "note": "[NbOF₃(OH)(H₂O)]⁻ + HF ⇌ [NbOF₄(H₂O)]⁻ + H₂O.", "ωB97M-V": 8.7, "PBE0-D3(BJ)": 8.4, "r²SCAN-D4": 9.0, "LC-ωPBE-D3(BJ)": 9.2, "CCSD(T)": 8.4}, {"member": "Mo", "note": "[MoOF₃(OH)(H₂O)]⁻ + HF ⇌ [MoOF₄(H₂O)]⁻ + H₂O.", "ωB97M-V": 6.8, "PBE0-D3(BJ)": 6.3, "r²SCAN-D4": 6.8, "LC-ωPBE-D3(BJ)": 7.2}, {"member": "Sb", "note": "[SbF₃(OH)₃]⁻ + HF ⇌ [SbF₄(OH)₂]⁻ + H₂O.", "ωB97M-V": 5.8, "PBE0-D3(BJ)": 5.7, "r²SCAN-D4": 6.4, "LC-ωPBE-D3(BJ)": 6.1, "CCSD(T)": 5.6}, {"member": "Ta", "note": "[TaOF₃(OH)(H₂O)]⁻ + HF ⇌ [TaF₄(OH)₂]⁻ + H₂O.", "ωB97M-V": 10.4, "PBE0-D3(BJ)": 9.9, "r²SCAN-D4": 10.9, "LC-ωPBE-D3(BJ)": 11.3}]}, {"quantity": "the product's shortest bond from the centre to that ligand, in Å", "methods_and_checks": ["B3LYP-D4 in C-PCM water, with no outer waters. Each species' form was chosen by ωB97M-V, allowing for outer waters, and so needn't be its lowest without them, or in another method."], "members": [{"member": "V", "note": "In [VOF₄(H₂O)]⁻.", "B3LYP-D4": 1.82}, {"member": "Nb", "note": "In [NbOF₄(H₂O)]⁻.", "B3LYP-D4": 1.95}, {"member": "Mo", "note": "In [MoOF₄(H₂O)]⁻.", "B3LYP-D4": 1.949}, {"member": "Sb", "note": "In [SbF₄(OH)₂]⁻.", "B3LYP-D4": 1.957}, {"member": "Ta", "note": "In [TaF₄(OH)₂]⁻.", "B3LYP-D4": 1.951}]}]}